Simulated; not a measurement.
{"formula": "TaV2O6", "space_group": "P1", "property": "band gap and magnetic moments under pressure", "method": {"name": "r²SCAN+U (U = 1 eV on V), from cells of slightly less and more volume with the shape and atoms relaxed, at 0 K", "program": "dft", "known_error": "In our tests of r²SCAN on nine mostly stiff crystals without moments, the gap's dE/d ln V was on average 1.0 eV from the measured one and its dE/dP 7 meV per GPa, though a soft crystal's error per GPa can be many times that, and those tests say nothing of a magnet's slopes."}, "notes": ["The slopes leave out spin–orbit coupling, which can change them.", "The remaining notes are on the crystal's structure and ground state.", "In our tests on oxides, the gap in r²SCAN with a U missed measured ones by 0.5 eV on average, and was about as often too wide as too narrow.", "r²SCAN+U can choose the wrong magnetic order, or give one to a crystal that really has none."], "caution": "The crystal's structure or ground state is in some doubt; see the notes after the results.", "structure": {"cell": {"a": 3.708, "b": 5.089, "c": 6.14, "alpha": 68.16, "beta": 79.1, "gamma": 73.69}, "sites": [["Ta", "1a", 0, 0, 0], ["V", "1a", 0.3345, 0.2139, 0.3706], ["V", "1a", 0.9623, 0.6925, 0.5636], ["O", "1a", 0.1171, 0.277, 0.6828], ["O", "1a", 0.1724, 0.6302, 0.2612], ["O", "1a", 0.4692, 0.1346, 0.052], ["O", "1a", 0.4871, 0.7583, 0.5433], ["O", "1a", 0.8872, 0.1132, 0.3366], ["O", "1a", 0.9274, 0.7621, 0.8555]], "relaxed_in": "r²SCAN+U (U = 1 eV on V)", "starting_structure": "a calculated one from the Alexandria database"}, "values": {"gap_slope_with_pressure_meV_per_GPa": -21.8, "gap_slope_with_log_volume_eV": 3.35, "least_direct_gap_slope_with_log_volume_eV": 3.4, "log_moment_slope_with_log_volume": 0.28, "hydrostatic_bulk_modulus_GPa": 153}, "ground_state": {"method": "r²SCAN+U", "program": "dft", "energy_above_hull_meV_per_atom": 87, "band_gap_eV": 1.15, "band_gap_with_spin_orbit_eV": 1.14, "magnetic_order": "antiferromagnetic"}, "notes_on_the_results": {"notes": ["With 2% less and more volume (steps of 0.02 in ln V), and the shape and atoms relaxed, in the same magnetic order, the pressure changes by +3.18 and −2.96 GPa, which is a bulk modulus of 153 GPa. Each 1% of volume changes a by 0.31%, b by 0.49% and c by 0.23%, and the angles too.", "The r²SCAN+U gap changes by −66 meV when squeezed and by +68 meV when stretched, so dE/d ln V is 3.35 eV and dE/dP is −21.8 meV per GPa.", "The least direct gap changes by −67 meV when squeezed and by +69 meV when stretched, so its dE/d ln V is 3.40 eV and its dE/dP is −22.2 meV per GPa.", "The integral of the spin density's size, which is 0.36 μB per atom, changes by −0.56% when squeezed and by +0.55% when stretched, so d ln m/d ln V is 0.28.", "The remaining notes are on the crystal's structure and ground state.", "Another structure of this formula, one from Alexandria in space group Pmn2_1, lies 75 meV per atom below the crystal."]}, "run_times": {"this_property": ["r²SCAN+U relaxation in a fixed cell, 9 runs (18 atoms, 200 k-points, spin-polarised): from 53 s (2 steps) to 2.1 min (6 steps) on 16 vCPUs (AMD EPYC), summing to 14 min.", "r²SCAN+U single point with band energies, 3 runs (18 atoms, 200 k-points, bands at 79 k-points, spin-polarised): 37 to 50 s each on 16 vCPUs (AMD EPYC), summing to 2.2 min.", "Together these used 4.3 vCPU-hours."]}}